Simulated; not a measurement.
{"formula": "Al2SnO(BO3)2", "space_group": "R32", "property": "Seebeck coefficient against doping and temperature", "of": {"carriers": "holes"}, "method": {"name": "Boltzmann equation at a constant relaxation time, on r²SCAN's bands with spin–orbit coupling", "program": "The DFT code and BoltzTraP2 26.3.1", "known_error": "In our only tests with gaps over 1 eV in r²SCAN, on three oxides and TiCoSb, whose gaps reach 2.2 eV, it fell short of all 14 measured coefficients, typically by a third. Our checks add no k-points between the lines that a note describes, so a value can occasionally be off by several times what they show, above all where many bands cross near an edge, as in a supercell."}, "notes": ["Each mass is that of one parabolic band with as many holes and the same conductivity or Seebeck coefficient.", "The values without an axis are for grains of all orientations side by side.", "While one sign of carrier conducts, the coefficient depends on how the relaxation time changes with energy, and not on its length. The second set of values has scattering in proportion to the density of states, which in doped crystals missed measurements by more, nearly always falling short, and sometimes had the wrong sign.", "Doping only moves the Fermi level in the static crystal's bands, which is crude at 10²¹ per cm³. Phonon drag and polarons are left out, and whether the crystal can be so doped or so heated isn't calculated.", "The remaining notes are on the crystal's structure and ground state.", "The gap in r²SCAN is typically 20 to 30% too narrow, by our tests."], "caution": "Some of these results are doubtful; see the notes after them.", "values": {"net_doping_per_cm3": [1e+18, 1e+19, 1e+20, 1e+21], "seebeck_coefficient_microvolt_per_K": {"300 K": [793, 594, 396, 196], "600 K": [820, 622, 423, 221], "900 K": [827, 629, 430, 227]}, "seebeck_coefficient_with_scattering_by_density_of_states_microvolt_per_K": {"300 K": [798, 599, 402, 215], "600 K": [885, 686, 488, 292], "900 K": [895, 697, 498, 298]}, "seebeck_coefficient_by_axis_microvolt_per_K": {"a": {"300 K": [798, 600, 401, 203], "600 K": [832, 634, 435, 234], "900 K": [839, 641, 442, 240]}, "c": {"300 K": [787, 588, 389, 187], "600 K": [803, 604, 405, 201], "900 K": [807, 609, 410, 205]}}, "conductivity_over_relaxation_time_1e18_per_ohm_m_s": {"300 K": [0.0041, 0.041, 0.41, 3.8], "600 K": [0.0028, 0.028, 0.28, 2.7], "900 K": [0.0022, 0.022, 0.22, 2.1]}, "conductivity_over_relaxation_time_by_axis_1e18_per_ohm_m_s": {"a": {"300 K": [0.0033, 0.033, 0.33, 3.1], "600 K": [0.0025, 0.025, 0.25, 2.4], "900 K": [0.0021, 0.021, 0.21, 2.0]}, "c": {"300 K": [0.0056, 0.056, 0.55, 5.1], "600 K": [0.0035, 0.035, 0.35, 3.2], "900 K": [0.0025, 0.025, 0.25, 2.3]}}, "fermi_level_below_the_valence_band_top_eV": {"300 K": [-0.19, -0.13, -0.07, 0.0], "600 K": [-0.42, -0.3, -0.18, -0.06], "900 K": [-0.66, -0.48, -0.3, -0.11]}, "conductivity_mass_in_electron_masses": {"300 K": [6.9, 6.9, 7.0, 7.5], "600 K": [10, 10, 10, 11], "900 K": [13, 13, 13, 13]}, "seebeck_mass_in_electron_masses": {"300 K": [10, 10, 10, 9.3], "600 K": [6.3, 6.3, 6.2, 5.7], "900 K": [4.4, 4.4, 4.4, 4.0]}, "highest_power_factor_over_relaxation_time_1e10_W_per_m_K2_s": {"300 K": 15, "600 K": 13, "900 K": 11}, "doping_at_that_power_factor_per_cm3": {"300 K": 1e+21, "600 K": 1e+21, "900 K": 1e+21}, "seebeck_coefficient_at_that_power_factor_microvolt_per_K": {"300 K": 196, "600 K": 221, "900 K": 227}, "gap_of_these_bands_eV": 4.2}, "structure": {"cell": {"a": 4.888, "c": 24.153}, "sites": [["Al", "6c", 0, 0, 0.4305], ["Sn", "3a", 0, 0, 0], ["B", "6c", 0, 0, 0.2648], ["O", "3b", 0, 0, 0.5], ["O", "18f", 0.0306, 0.6147, 0.9335]], "relaxed_in": "r²SCAN", "starting_structure": "a calculated one from the Open Quantum Materials Database"}, "ground_state": {"method": "r²SCAN", "program": "dft", "energy_above_hull_meV_per_atom": 118, "magnetic_order": "none"}, "notes_on_the_results": {"notes": ["The holes are so heavy that they may hop rather than move in bands, which the calculation assumes.", "The bands have a gap of 4.20 eV, against a gap of 4.26 eV without spin–orbit coupling.", "Within 0.3 eV of their top, the valence bands have maxima at a point near k = (0.2, 0.21, 1.49) (6 valleys). Here k is in the reciprocal axes of the conventional cell. Valleys with a barrier of under 15 meV between them count as one. Where two bands cross, the interpolation can make the crossing look like a valley.", "The sums count the calculated bands' states within 1.2 eV of the band edges, with BoltzTraP2's limit on the Fermi function's argument (fd._FD_XMAX) set to 60. For the second set, our script finds the mean squared velocity at each energy in bins of 0.005 meV, on up to eight randomly shifted k-meshes.", "BoltzTraP2 interpolated the bands from 367 k-points that symmetry leaves distinct, and misses further points near the edges by about 1 meV. The crystal's lattice planes lie up to 8.1 Å apart, so each k-point near a band edge was put on a line of 16 across the zone, at right angles to those planes. As a check, the sums were repeated with lines of half as many, and with a Fourier series that is smoother from one line to the next, each time with other random shifts. That changes the given tables of Seebeck coefficients and conductivities by 1% or less, with a coefficient's size taken as at least 86 μV/K and at most 500.", "The highest power factor is sought among the dopings of 10¹⁷ to 10²¹ per cm³ that give the coefficient the carriers' own sign, and leave the Fermi level within 0.5 eV of the gap. At 300, 600 and 900 K it is still rising at one of those limits."]}, "run_times": {"this_property": ["r²SCAN+SOC single point with band energies, 2 runs (12 atoms, 64 k-points): 11 s (bands at 35 k-points) and 25 s (bands at 114 k-points) on 16 vCPUs (Intel Xeon).", "r²SCAN+SOC single point with band energies, 2 runs (12 atoms, 64 k-points, bands at 132 k-points): 2.4 to 2.7 min each on 4 vCPUs (Intel Xeon).", "BoltzTraP2, band interpolation and Boltzmann transport, 3 runs (12 atoms, 12 bands): from 32 s (187 irreducible k-points) to 35 s (367 irreducible k-points) on 4 vCPUs (AMD EPYC), summing to 1.7 min.", "BoltzTraP2, band interpolation and search for valleys (12 atoms, 12 bands, 109 irreducible k-points): 3 s on 4 vCPUs (AMD EPYC).", "Together these used 37 vCPU-minutes."]}}